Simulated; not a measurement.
{"formula": "NaFePO4", "space_group": "Pnma", "property": "refractive index and optical absorption", "method": {"name": "r²SCAN+U by independent particles, moved to HSE06's gap, without excitons, local fields, phonons or spin–orbit coupling", "program": "dft", "known_error": "We have no test on magnets, and in our tests on 54 other crystals with direct gaps over 1.2 eV, it missed the refractive index measured below the gap by 3% on average."}, "notes": ["In a magnet one shift for all transitions is crude, and those within an ion's own shell, which colour many such crystals, are missing.", "The onsets share the error of HSE06's gap. In our tests on 44 magnetic insulators of 3d metals, HSE06 missed the measured gap, mostly an edge of absorption, by 0.7 eV on average, and was usually too wide.", "Coordinates of k are in the reciprocal axes of the conventional cell.", "The remaining notes are on the crystal's structure and ground state.", "In our tests on oxides, the gap in r²SCAN with a U missed measured ones by 0.5 eV on average, and was about as often too wide as too narrow.", "r²SCAN+U can choose the wrong magnetic order, or give one to a crystal that really has none."], "caution": "Some of these results are doubtful; see the notes after them.", "structure": {"cell": {"a": 9.005, "b": 6.854, "c": 5.034}, "sites": [["Na", "4c", 0.1499, 0.25, 0.4707], ["Fe", "4a", 0, 0, 0], ["P", "4c", 0.3245, 0.25, 0.9664], ["O", "4c", 0.1519, 0.25, 0.9557], ["O", "4c", 0.3838, 0.25, 0.2543], ["O", "8d", 0.1204, 0.5673, 0.3203]], "relaxed_in": "r²SCAN+U (U = 2.5 eV on Fe)", "starting_structure": "a measured one from the Crystallography Open Database"}, "values": {"refractive_index_at_long_wavelengths": 1.7, "electronic_permittivity": 2.88, "refractive_index_at_589_nm": 1.71, "refractive_index_at_589_nm_by_polarisation": {"along a": 1.71, "along b": 1.71, "along c": 1.72}, "birefringence_at_long_wavelengths": 0.014, "birefringence_at_589_nm": 0.015, "abbe_number": 53, "onset_of_direct_absorption_at_1_per_μm_eV": 4.28, "onset_above_band_gap_eV": 0.21, "onset_of_direct_absorption_at_10_per_μm_eV": 6.43, "direct_absorption_at_589_nm_per_μm": 0, "efficiency_of_an_ideal_solar_cell_0.5_μm_thick_by_direct_absorption_percent": 0.0}, "measured": ["Measured: refractive index 1.695 (maricite, at 589 nm)."], "ground_state": {"method": "r²SCAN+U", "program": "dft", "energy_above_hull_meV_per_atom": 0, "magnetic_order": "antiferromagnetic"}, "notes_on_the_results": {"notes": ["Every transition is moved up by 0.62 eV, which makes the least direct gap 4.07 eV, as in HSE06. That is also its band gap, to within 0.02 eV.", "The transition across r²SCAN+U's least direct gap, at the zone-boundary point k = (0, 0, 0.5), is forbidden or nearly so: its Kane energy 2|p|²/m is under 0.01 eV. No transition at that point up to 3.0 eV higher has a mean Kane energy of 1 eV.", "Some polarisation reaches 1 per μm at 4.27 eV, but from 4.42 to 4.80 eV none does, and only at 5.46 eV do they all. By axis, it is first reached at 5.42 eV along a, 4.27 eV along b and 5.46 eV along c. In between, the strongest absorption falls back to 0.06 per μm, at 4.46 eV.", "Up to 11 eV, the mean ε₂, smoothed, has a peak of 1.2 at 6.7 eV.", "A weaker band lies below the main absorption, and the onset at 1 per μm may be either's.", "The remaining notes are on the crystal's structure and ground state.", "The lowest calculated mixture of competing phases rests on the fitted energy of Fe, with which that metal's compounds are usually off by 0.1 eV for each of its atoms, and seldom by over 0.3. Alloys and other metal-rich compounds of Fe are left out in r²SCAN+U, and one of them might lower the mixture."]}, "run_times": {"this_property": ["HSE06 single point with band energies (28 atoms, 16 k-points, bands at 4 k-points, spin-polarised): 68 s on 16 vCPUs (AMD EPYC).", "r²SCAN+U single point with independent-particle optics, 2 runs (28 atoms, 144 k-points, spin-polarised): 1.7 min (1 k-point for the optics, 61 empty bands) and 29 min (93 empty bands) on 16 vCPUs (AMD EPYC).", "Together these used 8.4 vCPU-hours."]}}